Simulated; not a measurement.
{"formula": "Zr3RhPt2ZnAl2", "space_group": "Amm2", "property": "plasma frequency and Fermi velocity", "method": {"name": "r²SCAN", "program": "The DFT code and BoltzTraP2 26.3.1", "known_error": "In our tests on 28 metals, its plasma frequencies missed the measured ones by 13% in the median and were mostly too high, most of all in the magnets Fe and FeSn, at 1.7 and 2.6 times the measured."}, "notes": ["BoltzTraP2 interpolated the bands from 578 irreducible k-points. The sums over the Fermi surface are at 300 K, without spin–orbit coupling. The plasma frequency is Drude's, unscreened. All electrons are taken to have one mean free path λ, which isn't calculated. Correlations that make electrons heavier are left out."], "values": {"plasma_frequency_eV": 3.51, "rms_fermi_velocity_1e5_m_per_s": 3.75, "resistivity_times_mean_free_path_1e-16_ohm_m2": 16.5, "lowest_plasma_frequency_eV": 2.03, "highest_plasma_frequency_eV": 5.19, "resistivity_times_mean_free_path_along_best_axis_1e-16_ohm_m2": 8.34, "resistivity_times_mean_free_path_along_worst_axis_1e-16_ohm_m2": 37.8}, "structure": {"cell": {"a": 3.589, "b": 12.202, "c": 7.172}, "sites": [["Zr", "2a", 0, 0, 0], ["Zr", "4d", 0, 0.1977, 0.3887], ["Rh", "2a", 0, 0, 0.5975], ["Pt", "4e", 0.5, 0.17, 0.0868], ["Zn", "2b", 0.5, 0, 0.3295], ["Al", "4e", 0.5, 0.1252, 0.7205]], "relaxed_in": "r²SCAN", "starting_structure": "a calculated one from the Open Quantum Materials Database"}, "ground_state": {"method": "r²SCAN", "program": "dft", "energy_above_hull_meV_per_atom": 15, "magnetic_order": "none"}, "notes_on_the_results": {"notes": ["The plasma frequency is 5.19 eV along a, 2.43 along c and 2.03 along b, with a root mean square of 3.51. On their own k-mesh, these sums have 0.58 states per eV and atom at the Fermi level.", "The resistivity times λ is 8.34 × 10⁻¹⁶ Ω m² along a, 27.9 along c and 37.8 along b, with a harmonic mean of 16.5."]}, "run_times": {"this_property": ["r²SCAN single point with band energies (9 atoms, 324 k-points, bands at 92 k-points): 25 s on 4 vCPUs (AMD EPYC).", "r²SCAN single point with band energies, 4 runs (9 atoms, 324 k-points): from 17 s (bands at 230 k-points) to 27 s (bands at 320 k-points) on 16 vCPUs (AMD EPYC), summing to 92 s.", "BoltzTraP2, band interpolation and Boltzmann transport, 3 runs (9 atoms, 6 bands): from 4 s (92 irreducible k-points) to 5 s (578 irreducible k-points) on 4 vCPUs (Intel Xeon), summing to 13 s.", "Together these used 27 vCPU-minutes."]}}